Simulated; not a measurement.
{"formula": "InSbSe", "space_group": "Pm", "property": "Mössbauer parameters", "of": {"nucleus": "121Sb"}, "method": {"name": "r²SCAN+rVV10", "program": "dft", "known_error": "In our tests its isomer shifts missed 16 measured ones by 0.5 mm/s on average, and its quadrupole couplings missed 83 measured ones of various elements, three of them Sb's, by 10% in the median."}, "notes": ["The parameters are for atoms at rest. The coupling is eQVzz, for a tabulated quadrupole moment Q of −543 mb (Stone, IAEA, INDC(NDS)-0833, 2021). A site's number counts its element's sites in the structure's order.", "The isomer shift is against InSb, from the density at the nucleus by a straight line that is fitted to measured shifts. In our tests that line put InSb itself at +0.47 mm/s, and not at zero. How well it ranks similar crystals hasn't been tested.", "Spin–orbit coupling is left out, which can move the gradients at and beside In and Sb. In our tests it moved some heavy elements' by next to nothing, and Bi's in Bi₂Se₃ by over half.", "The remaining notes are on the crystal's structure and ground state.", "Without spin–orbit coupling, a narrow gap in r²SCAN+rVV10 of a compound of Sb, Te, Hg or Tl can be too wide as well as too narrow."], "values": {"sites": {"Sb1": {"isomer_shift_mm_per_s": -2.3, "quadrupole_coupling_mm_per_s": 7.09, "Vzz_1e21_V_per_m2": -16.2, "asymmetry": 0.26, "Vzz_axis": "at 43° to its shortest bond (to In)"}, "Sb2": {"isomer_shift_mm_per_s": -2.3, "quadrupole_coupling_mm_per_s": 7.26, "Vzz_1e21_V_per_m2": -16.6, "asymmetry": 0.3, "Vzz_axis": "at 37° to its shortest bond (to In)"}}, "mean_isomer_shift_mm_per_s": -2.3}, "structure": {"cell": {"a": 6.799, "b": 4.073, "c": 7.56, "beta": 106.9}, "sites": [["In", "1a", 0, 0, 0], ["In", "1b", 0.4662, 0.5, 0.0224], ["Sb", "1a", 0.2001, 0, 0.3854], ["Sb", "1b", 0.4986, 0.5, 0.401], ["Se", "1a", 0.5966, 0, 0.8639], ["Se", "1b", 0.0806, 0.5, 0.8069]], "relaxed_in": "r²SCAN+rVV10", "starting_structure": "a calculated one from the Alexandria database"}, "ground_state": {"method": "r²SCAN+rVV10", "program": "dft", "energy_above_hull_meV_per_atom": 28, "magnetic_order": "none"}, "notes_on_the_results": {"notes": ["By Löwdin's projections, Sb1's valence shell holds 1.75 s and 3.20 p electrons, of which the p orbital along the axis of Vzz holds 1.24 electrons, and the two across it 0.98 each on average; Sb2's valence shell holds 1.74 s and 3.20 p electrons, of which the p orbital along the axis of Vzz holds 1.24 electrons, and the two across it 0.98 each on average. These counts move charge from anions to cations, so they compare only between sites with like neighbours, and to about 0.03 electron. They can explain a change of tens of percent in a gradient, but no smaller one. In a few test crystals an s electron was worth about −19 mm/s of shift, and a p electron +1."]}, "run_times": {"this_property": ["r²SCAN+rVV10 single point with electric field gradients (6 atoms, 200 k-points): 14 s on 4 vCPUs (AMD EPYC).", "r²SCAN+rVV10 single point (6 atoms, 200 k-points): 19 s on 4 vCPUs (AMD EPYC).", "Together these used 2.2 vCPU-minutes."]}}